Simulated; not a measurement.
{"series": "Wet etching of Si(OH)–O at a corner of the prism Si₆O₉, on the edge between its two triangles, whose other corners bear H, with 3 further water molecules", "what_changes": "the etchant", "about": "These values are gathered from the members' own records, and the series may have further members that aren't given here. A pair of members is compared in the methods that have both. The methods disagree on it if two put it in opposite orders, each by more than any stated margin, and it's otherwise too close to tell if one is within that margin. Signs are counted likewise. A percentage is null where the mean size is within the margin. Agreement between methods doesn't show that they're right.", "quantities": [{"quantity": "the free-energy barrier at 25 °C, in kJ/mol, as the largest rise from the separate reactants, their complex or an intermediate", "methods_and_checks": ["Each cluster is a free molecule, whose name gives the bond that breaks after a dash, or as atoms 1 and 2 of its SMILES, and one step's rate isn't a film's etch rate. The functionals' values are def2-TZVPD single points by PySCF 2.15.1, in SMD water unless another continuum is named, on B3LYP-D4's structures, which a learned potential proposed, and with B3LYP-D4's vibrations. Any CCSD(T) is Psi4 1.11's DLPNO, with MP2's correction to the basis limit and ωB97M-V's solvation. The separate reactants are the cluster alone, and the etchant with its waters, each at 1 mol/L but for water, which is pure. Every method's barrier is along the path whose top is the lowest found by ωB97M-V, though it may start from a minimum beside that path, and every method's highest free energy is on that same path, which needn't be the lowest by the other methods. These calculations missed their check against measurements. ωB97M-V's barriers are 13 kJ/mol (17%) off on average for molecules in water, and order 49 of 53 clearly different pairs rightly, but its differences are about as far off as the measured ones are large. Against films' etch rates it's 27 kJ/mol (30%) off for Si, Ge and their compounds, and 44 (54%) too low for metals' oxides. It orders only 24 of 35 clear pairs of films rightly, and wrongly makes nitride faster than silica in dilute HF, and Ge slower than Si in H₂O₂.", {"for": ["OH⁻", "H₃O⁺ (hydrolysis)", "water, helped by H₃PO₄"], "about": "Water's own path also runs in such a bath, so a barrier above water's doesn't mean that this etchant slows the step."}, {"for": ["H₃O⁺ (hydrolysis)"], "about": "H₃O⁺ has to stay beside the bond, and one of its own few waters attacks, so its barrier is probably higher than in a bath. "}, {"for": ["HF with H₃O⁺"], "about": "The etchant's parts start together, and the cost of bringing them together from a dilute bath is left out."}], "members": [{"member": "water", "note": "Associative.", "ωB97M-V": 96.3, "PBE0-D3(BJ)": 94.1, "r²SCAN-D4": 84.1, "LC-ωPBE-D3(BJ)": 94.9, "ωB97M-V in C-PCM": 104.3}, {"member": "OH⁻", "note": "Associative.", "ωB97M-V": 67.2, "PBE0-D3(BJ)": 69.8, "r²SCAN-D4": 65.5, "LC-ωPBE-D3(BJ)": 69.2, "ωB97M-V in C-PCM": 63.7}, {"member": "H₃O⁺ (hydrolysis)", "note": "Associative.", "PBE0-D3(BJ)": 100.6, "r²SCAN-D4": 97.6, "LC-ωPBE-D3(BJ)": 98.7, "ωB97M-V in C-PCM": 98.9}, {"member": "HF", "note": "Associative.", "ωB97M-V": 60.2, "PBE0-D3(BJ)": 66.4, "r²SCAN-D4": 59.8, "LC-ωPBE-D3(BJ)": 65.2, "ωB97M-V in C-PCM": 63.9}, {"member": "F⁻", "note": "Associative.", "ωB97M-V": 59.0, "PBE0-D3(BJ)": 63.4, "r²SCAN-D4": 51.1, "LC-ωPBE-D3(BJ)": 71.7, "ωB97M-V in C-PCM": 52.6}, {"member": "HF₂⁻", "note": "Associative.", "ωB97M-V": 62.4, "PBE0-D3(BJ)": 71.5, "r²SCAN-D4": 50.4, "LC-ωPBE-D3(BJ)": 74.8, "ωB97M-V in C-PCM": 64.7}, {"member": "HF with H₃O⁺", "note": "Associative. Its zero leaves out the coming together of HF and H₃O⁺ from a dilute bath, whose free energy is +21 kJ/mol by ωB97M-V at 1 mol/L, from three waters round each.", "ωB97M-V": 69.2, "PBE0-D3(BJ)": 71.4, "r²SCAN-D4": 67.2, "LC-ωPBE-D3(BJ)": 70.9, "ωB97M-V in C-PCM": 75.4}, {"member": "H₃PO₄", "note": "Associative.", "ωB97M-V": 86.8, "PBE0-D3(BJ)": 84.4, "r²SCAN-D4": 78.0, "LC-ωPBE-D3(BJ)": 82.3, "ωB97M-V in C-PCM": 86.0}, {"member": "water, helped by H₃PO₄", "note": "Associative.", "ωB97M-V": 102.6, "PBE0-D3(BJ)": 95.2, "r²SCAN-D4": 85.8, "LC-ωPBE-D3(BJ)": 97.2, "ωB97M-V in C-PCM": 108.6}]}, {"quantity": "the path's highest free energy above the separate reactants at 25 °C, in kJ/mol", "methods_and_checks": ["Each cluster is a free molecule, whose name gives the bond that breaks after a dash, or as atoms 1 and 2 of its SMILES, and one step's rate isn't a film's etch rate. The functionals' values are def2-TZVPD single points by PySCF 2.15.1, in SMD water unless another continuum is named, on B3LYP-D4's structures, which a learned potential proposed, and with B3LYP-D4's vibrations. Any CCSD(T) is Psi4 1.11's DLPNO, with MP2's correction to the basis limit and ωB97M-V's solvation. The separate reactants are the cluster alone, and the etchant with its waters, each at 1 mol/L but for water, which is pure. Every method's barrier is along the path whose top is the lowest found by ωB97M-V, though it may start from a minimum beside that path, and every method's highest free energy is on that same path, which needn't be the lowest by the other methods. These calculations missed their check against measurements. ωB97M-V's barriers are 13 kJ/mol (17%) off on average for molecules in water, and order 49 of 53 clearly different pairs rightly, but its differences are about as far off as the measured ones are large. Against films' etch rates it's 27 kJ/mol (30%) off for Si, Ge and their compounds, and 44 (54%) too low for metals' oxides. It orders only 24 of 35 clear pairs of films rightly, and wrongly makes nitride faster than silica in dilute HF, and Ge slower than Si in H₂O₂.", {"for": ["OH⁻", "H₃O⁺ (hydrolysis)", "water, helped by H₃PO₄"], "about": "Water's own path also runs in such a bath, so a barrier above water's doesn't mean that this etchant slows the step."}, {"for": ["H₃O⁺ (hydrolysis)"], "about": "H₃O⁺ has to stay beside the bond, and one of its own few waters attacks, so its barrier is probably higher than in a bath. "}, {"for": ["HF with H₃O⁺"], "about": "The etchant's parts start together, and the cost of bringing them together from a dilute bath is left out."}], "members": [{"member": "water", "ωB97M-V": 96.3, "PBE0-D3(BJ)": 94.1, "r²SCAN-D4": 84.1, "LC-ωPBE-D3(BJ)": 94.9, "ωB97M-V in C-PCM": 104.3}, {"member": "OH⁻", "ωB97M-V": 37.0, "PBE0-D3(BJ)": 41.9, "r²SCAN-D4": 34.2, "LC-ωPBE-D3(BJ)": 44.0, "ωB97M-V in C-PCM": 34.0}, {"member": "H₃O⁺ (hydrolysis)", "PBE0-D3(BJ)": 100.6, "r²SCAN-D4": 97.6, "LC-ωPBE-D3(BJ)": 98.7, "ωB97M-V in C-PCM": 98.9}, {"member": "HF", "ωB97M-V": 60.2, "PBE0-D3(BJ)": 66.4, "r²SCAN-D4": 59.8, "LC-ωPBE-D3(BJ)": 65.2, "ωB97M-V in C-PCM": 63.9}, {"member": "F⁻", "ωB97M-V": 59.0, "PBE0-D3(BJ)": 63.4, "r²SCAN-D4": 51.1, "LC-ωPBE-D3(BJ)": 71.7, "ωB97M-V in C-PCM": 52.6}, {"member": "HF₂⁻", "ωB97M-V": 62.4, "PBE0-D3(BJ)": 71.5, "r²SCAN-D4": 50.4, "LC-ωPBE-D3(BJ)": 74.8, "ωB97M-V in C-PCM": 64.7}, {"member": "HF with H₃O⁺", "ωB97M-V": 69.2, "PBE0-D3(BJ)": 71.4, "r²SCAN-D4": 67.2, "LC-ωPBE-D3(BJ)": 70.9, "ωB97M-V in C-PCM": 75.4}, {"member": "H₃PO₄", "ωB97M-V": 86.8, "PBE0-D3(BJ)": 84.4, "r²SCAN-D4": 78.0, "LC-ωPBE-D3(BJ)": 82.3, "ωB97M-V in C-PCM": 86.0}, {"member": "water, helped by H₃PO₄", "ωB97M-V": 102.6, "PBE0-D3(BJ)": 95.2, "r²SCAN-D4": 85.8, "LC-ωPBE-D3(BJ)": 97.2, "ωB97M-V in C-PCM": 108.6}]}, {"quantity": "the free energy of the whole reaction with the neutral reagent, between separate molecules with no explicit water at 25 °C, in kJ/mol", "methods_and_checks": ["Each cluster is a free molecule, whose name gives the bond that breaks after a dash, or as atoms 1 and 2 of its SMILES, and one step's rate isn't a film's etch rate. The functionals' values are def2-TZVPD single points by PySCF 2.15.1, in SMD water unless another continuum is named, on B3LYP-D4's structures, which a learned potential proposed, and with B3LYP-D4's vibrations. Any CCSD(T) is Psi4 1.11's DLPNO, with MP2's correction to the basis limit and ωB97M-V's solvation. The separate reactants are the cluster alone, and the etchant with its waters, each at 1 mol/L but for water, which is pure.", "Against eight measured equilibria, ωB97M-V's net reactions are 28 kJ/mol (109%) too favourable for the four in which HF replaces a borate's OH, and 6 (47%) off on average for the rest.", {"for": ["HF"], "about": "Against the NBS tables (Wagman et al., J. Phys. Chem. Ref. Data 11, Suppl. 2, 1982), ωB97M-V in SMD hydrates a lone HF 14 kJ/mol (43%) too weakly, and a water 4 kJ/mol (16%) too strongly, which by itself makes the side with HF too high."}], "members": [{"member": "water", "ωB97M-V": 13.6, "PBE0-D3(BJ)": 9.9, "r²SCAN-D4": 8.2, "LC-ωPBE-D3(BJ)": 16.9, "CCSD(T)": 13.3, "ωB97M-V in C-PCM": 13.8}, {"member": "HF", "ωB97M-V": -13.9, "PBE0-D3(BJ)": -16.5, "r²SCAN-D4": -22.1, "LC-ωPBE-D3(BJ)": -8.9, "CCSD(T)": -15.7, "ωB97M-V in C-PCM": -11.0}, {"member": "H₃PO₄", "ωB97M-V": 24.6, "PBE0-D3(BJ)": 17.5, "r²SCAN-D4": 18.5, "LC-ωPBE-D3(BJ)": 22.8, "ωB97M-V in C-PCM": 26.4}], "agreement": {"margin": 4.0, "all methods": {"on_each_member's_sign": {"agree": 3, "disagree": 0}, "on_each_pair's_order": {"agree": 3, "disagree": 0}}, "PBE0-D3(BJ) against ωB97M-V": {"on_each_member's_sign": {"agree": 3, "disagree": 0}, "on_each_pair's_order": {"agree": 3, "disagree": 0}, "mean_difference": -4.47, "mean_absolute_difference_as_percent_of_the_mean_size": 25.7, "mean_absolute_difference_in_changes_between_members_as_percent_of_their_mean_size": 11.7}, "r²SCAN-D4 against ωB97M-V": {"on_each_member's_sign": {"agree": 3, "disagree": 0}, "on_each_pair's_order": {"agree": 3, "disagree": 0}, "mean_difference": -6.57, "mean_absolute_difference_as_percent_of_the_mean_size": 37.8, "mean_absolute_difference_in_changes_between_members_as_percent_of_their_mean_size": 7.3}, "LC-ωPBE-D3(BJ) against ωB97M-V": {"on_each_member's_sign": {"agree": 3, "disagree": 0}, "on_each_pair's_order": {"agree": 3, "disagree": 0}, "mean_difference": 2.17, "mean_absolute_difference_as_percent_of_the_mean_size": 19.4, "mean_absolute_difference_in_changes_between_members_as_percent_of_their_mean_size": 17.7}, "ωB97M-V in C-PCM against ωB97M-V": {"on_each_member's_sign": {"agree": 3, "disagree": 0}, "on_each_pair's_order": {"agree": 3, "disagree": 0}, "mean_difference": 1.63, "mean_absolute_difference_as_percent_of_the_mean_size": 9.4, "mean_absolute_difference_in_changes_between_members_as_percent_of_their_mean_size": 7.0}, "CCSD(T) against ωB97M-V": {"on_each_member's_sign": {"agree": 2, "disagree": 0}, "on_each_pair's_order": {"agree": 1, "disagree": 0}, "mean_difference": -1.05, "mean_absolute_difference_as_percent_of_the_mean_size": 7.6, "mean_absolute_difference_in_changes_between_members_as_percent_of_their_mean_size": 5.5}}}]}